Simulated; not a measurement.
{"formula": "Li2TaO3", "space_group": "Immm", "property": "phonon spectrum", "method": {"name": "harmonic phonons by finite displacements in r²SCAN", "program": "The DFT code for the forces and phonopy 4.13 for the interpolation, with our own scripts for the force constants and sums", "known_error": "In our tests on crystals that r²SCAN makes metals without moments, the entropy at 298 K was typically 2% from the measured one and at worst 13% too low (13 crystals), the highest optical frequency at Γ, without any longitudinal shift, typically 4% and at worst 14% (14), and the zone's boundary wasn't tested."}, "notes": ["The force constants are from frozen waves at 12 distinct wavevectors, on a superlattice that is at least 7 Å across.", "The electrons are smeared by 0.15 eV, which weakens any anomaly that comes from the Fermi surface.", "On a superlattice under 10 Å across the displacements may be off by 5% or more, since it has few of the long waves on which they rest.", "The sums over the modes are given whether or not the crystal survives to each temperature, and leave out anharmonicity, thermal expansion and the electrons' part.", "The k-points can move a metal's low modes far: in our tests a denser mesh raised one by half in one metal, and made a large imaginary one real in another.", "An instability that the Fermi surface causes between the calculated wavevectors could be missed, as could a weak one to a uniform strain.", "The Debye temperature is that of a Debye spectrum with the same mean frequency, and can lie far from the usual one, which rests on the sound waves.", "The dispersion's lines are in the reciprocal axes of the conventional cell, and run from Γ up to the wave that doubles the primitive cell. A point with * is interpolated, which is least sure for the lowest branches, and can make a real mode imaginary. On a superlattice under 10 Å across, a low mode with * can be off by half or more, as one was in our test of HfVGe.", "Wavevectors q are in the reciprocal axes of the conventional cell.", "The values leave out spin–orbit coupling."], "caution": "Some of these results are doubtful; see the notes after them.", "values": {"has_imaginary_modes": false, "highest_frequency_cm-1": 751, "optical_frequencies_at_gamma_cm-1": [217, 233, 256, 302, 313, 384, 413, 421, 424, 433, 446, 493, 550, 555, 616], "frequencies_at_zone_boundary_cm-1": {"q = (1/2, 0, 1/2)": [34, 107, 147, 235, 305, 317, 319, 319, 407, 420, 440, 446, 447, 475, 491, 546, 556, 561], "q = (0, 0, 1)": [76, 80, 116, 226, 286, 288, 329, 333, 342, 377, 383, 428, 430, 432, 484, 491, 566, 682], "q = (0, 1/2, 1/2)": [95, 114, 164, 199, 261, 278, 305, 332, 342, 410, 433, 443, 470, 476, 482, 592, 644, 743], "q = (1/2, 1/2, 0)": [96, 154, 217, 250, 264, 335, 353, 356, 378, 379, 434, 464, 473, 482, 497, 550, 566, 751]}, "dispersion_cm-1": {"(ζ, 0, 0)": {"ζ = 0": [0, 0, 0, 217, 233, 256, 302, 313, 384, 413, 421, 424, 433, 446, 493, 550, 555, 616], "ζ = 1/4*": [87, 87, 99, 239, 247, 290, 341, 350, 380, 398, 405, 427, 442, 461, 476, 529, 544, 602], "ζ = 1/2": [39, 107, 147, 235, 305, 316, 319, 319, 410, 418, 439, 446, 447, 477, 490, 546, 551, 566], "ζ = 3/4*": [65, 92, 122, 240, 282, 304, 328, 338, 372, 376, 400, 431, 438, 456, 476, 482, 549, 635], "ζ = 1": [76, 80, 116, 226, 286, 288, 329, 333, 342, 377, 383, 428, 430, 432, 484, 491, 566, 682]}, "(0, ζ, 0)": {"ζ = 0": [0, 0, 0, 217, 233, 256, 302, 313, 384, 413, 421, 424, 433, 446, 493, 550, 555, 616], "ζ = 1/4*": [65, 75, 151, 208, 244, 278, 296, 305, 378, 400, 415, 443, 456, 464, 492, 592, 607, 652], "ζ = 1/2": [95, 108, 175, 193, 260, 281, 303, 333, 343, 410, 420, 453, 475, 476, 478, 592, 643, 743], "ζ = 3/4*": [86, 93, 156, 247, 253, 277, 321, 323, 371, 386, 409, 422, 450, 456, 484, 535, 658, 671], "ζ = 1": [76, 80, 116, 226, 286, 288, 329, 333, 342, 377, 383, 428, 430, 432, 484, 491, 566, 682]}, "(0, 0, ζ)": {"ζ = 0": [0, 0, 0, 217, 233, 256, 302, 313, 384, 413, 421, 424, 433, 446, 493, 550, 555, 616], "ζ = 1/4*": [28, 34, 43, 224, 232, 267, 298, 317, 382, 403, 421, 426, 428, 445, 493, 534, 557, 631], "ζ = 1/2": [53, 61, 81, 230, 242, 293, 294, 323, 377, 383, 414, 423, 429, 440, 492, 510, 561, 657], "ζ = 3/4*": [70, 76, 107, 227, 269, 290, 321, 328, 358, 375, 395, 425, 430, 435, 491, 492, 565, 675], "ζ = 1": [76, 80, 116, 226, 286, 288, 329, 333, 342, 377, 383, 428, 430, 432, 484, 491, 566, 682]}}, "density_of_states": {"bin_width_cm-1": 40, "percent_of_modes": [0, 3, 6, 4, 3, 5, 5, 7, 11, 9, 12, 12, 6, 4, 5, 3, 2, 1, 1]}, "mean_frequency_cm-1": 369, "mean_frequency_by_element_cm-1": {"Li": 381, "Ta": 154, "O": 434}, "debye_temperature_of_the_mean_frequency_K": 709, "widest_gap_cm-1": 0, "zero_point_energy_meV_per_atom": 68.7, "vibrational_free_energy_meV_per_atom": {"50 K": 69, "100 K": 67, "200 K": 60, "298 K": 46, "600 K": -33, "1000 K": -193}, "vibrational_entropy_J_per_K_mol_atoms": {"50 K": 1.0, "100 K": 3.5, "200 K": 10.5, "298 K": 17.2, "600 K": 32.1, "1000 K": 44.3}, "isochoric_heat_capacity_J_per_K_mol_atoms": {"50 K": 2.0, "100 K": 6.1, "200 K": 14.4, "298 K": 18.9, "600 K": 23.1, "1000 K": 24.3}, "isochoric_specific_heat_at_298_K_J_per_g_K": 0.467, "mean_on_site_force_constant_N_per_m": {"Li": 63, "Ta": 385, "O": 197}, "rms_displacement_along_one_axis_at_298_K_Å": {"Li": 0.106, "Ta": 0.064, "O": 0.075}, "rms_displacement_along_one_axis_at_0_K_Å": {"Li": 0.083, "Ta": 0.029, "O": 0.054}, "rms_displacement_by_axis_at_298_K_Å": {"Li": {"a": 0.112, "b": 0.092, "c": 0.114}, "Ta": {"a": 0.083, "b": 0.048, "c": 0.055}, "O": {"a": 0.07, "b": 0.068, "c": 0.086}}}, "structure": {"cell": {"a": 2.863, "b": 3.998, "c": 9.543}, "sites": [["Li", "4i", 0, 0, 0.3101], ["Ta", "2a", 0, 0, 0], ["O", "2d", 0.5, 0, 0.5], ["O", "4j", 0.5, 0, 0.1607]], "relaxed_in": "r²SCAN", "starting_structure": "a calculated one from the Alexandria database"}, "ground_state": {"method": "r²SCAN", "program": "dft", "energy_above_hull_meV_per_atom": 100, "magnetic_order": "none"}, "notes_on_the_results": {"notes": ["The zone's boundary is listed only where a wave doubles the cell. The softest mode there has 88% of its kinetic energy on Ta, and moves the atoms mostly along a. Ta moves furthest.", "The spectrum has no gap wider than 6 cm⁻¹.", "It's calculated as a metal, without LO–TO splitting, so if the real crystal has a gap, the top of each band of modes may be too low."]}, "run_times": {"this_property": ["r²SCAN single point (6 atoms, 1,920 k-points): 15 s on 4 vCPUs (AMD EPYC).", "r²SCAN single point, 64 runs: from 12 s (6 atoms, 1,920 k-points) to 68 s (24 atoms, 480 k-points) on 16 vCPUs (AMD EPYC), summing to 35 min.", "phonopy, phonon spectrum and thermal properties from given force constants (6 atoms): 3 s on 4 vCPUs (AMD EPYC).", "phonopy, phonon density of states from given force constants (6 atoms): 3 s on 4 vCPUs (AMD EPYC).", "phonopy, phonon dispersion from given force constants (6 atoms): 2 s on 4 vCPUs (AMD EPYC).", "Together these used 9.3 vCPU-hours."]}}